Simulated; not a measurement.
{"formula": "Ru4Ir3", "space_group": "P6_3/m", "property": "relaxed structure and formation energy", "method": {"name": "r²SCAN", "program": "dft", "known_error": "On alloys and other crystals with few anions or none in our tests, it missed measured formation enthalpies by 0.05 eV per atom and volumes by 1.5% on average. Its competing phases and elements may have used any of our builds. Put on one zero, their energies agreed within 0.13 meV per atom in nine of ten, but about one magnetic run in fifty ended in another state."}, "notes": ["A learned potential took the relaxation's first steps, and DFT finished it. No distortion of lower symmetry was looked for, except any that an order of spins or orbitals brings, so the crystal may be unstable against one.", "The values with spin–orbit coupling rest on a further run, with no atom moved. All the others leave it out.", "The hull is built from a list of measured and predicted phases of these elements, in the same method. Most of those were relaxed by a learned potential and then loosely by DFT, which in a few left the potential's cell as it was.", "In our tests the cohesive energies of 22 transition metals missed by 0.4 eV per atom on average, and a compound carries its elements' errors in proportion.", "The states at the Fermi level are averaged over about 0.1 eV.", "A label such as Ru1 counts that element's sites, in the structure's order.", "The formation energy is relative to hcp Ru and fcc Ir.", "Our list of phases has no other structure of this formula, so none was compared."], "values": {"formation_energy_eV_per_atom": -0.039, "energy_above_hull_meV_per_atom": 15, "cohesive_energy_eV_per_atom": 6.69, "band_gap_eV": 0.0, "states_at_fermi_level_per_eV_per_atom": 0.76, "unenhanced_sommerfeld_coefficient_mJ_per_K2_per_mol_of_atoms": 1.79, "density_g_per_cm3": 16.87, "volume_Å3_per_atom": 13.8, "magnetic_order": "none", "formation_energy_with_spin_orbit_eV_per_atom": -0.043, "band_gap_with_spin_orbit_eV": 0.0, "states_at_fermi_level_with_spin_orbit_per_eV_per_atom": 0.79, "dimensions_of_bonding": 3, "is_polar": false, "nearest_neighbours_Å": {"Ru–Ru": 2.65, "Ru–Ir": 2.66}, "neighbours": {"Ru1": "9 Ru (6 at 2.66 and 3 at 2.72 Å) and 3 Ir at 2.70 Å [anticuboctahedron]", "Ru2": "7 Ru at 2.65 to 2.72 Å and 5 Ir at 2.66 to 2.75 Å [anticuboctahedron]", "Ir": "6 Ru at 2.66 to 2.75 Å and 6 Ir (4 at 2.68 and 2 at 2.77 Å) [anticuboctahedron]"}, "lowest_mixture_of_other_formulas": [{"formula": "RuIr", "space_group": "Pmma", "share_of_atoms": 0.571, "formation_energy_eV_per_atom": -0.052, "structure_is_from": "our own calculations"}, {"formula": "Ru2Ir", "space_group": "Cmcm", "share_of_atoms": 0.429, "formation_energy_eV_per_atom": -0.057, "structure_is_from": "Alexandria"}], "energy_above_that_mixture_meV_per_atom": 15}, "structure": {"cell": {"a": 7.202, "c": 4.3}, "sites": [["Ru", "2c", "1/3", "2/3", 0.25], ["Ru", "6h", 0.4791, 0.0959, 0.25], ["Ir", "6h", 0.0469, 0.8053, 0.25]], "relaxed_in": "r²SCAN", "before_relaxation": {"source": "a calculated one from the Alexandria database", "space_group": "P6_3/m", "cell": {"a": 7.269, "c": 4.331}, "sites": [["Ru", "2c", "1/3", "2/3", 0.25], ["Ru", "6h", 0.4785, 0.0959, 0.25], ["Ir", "6h", 0.0467, 0.8052, 0.25]]}}, "notes_on_the_results": {"notes": ["The relaxed crystal is itself among the listed phases, one from Alexandria.", "No lower state came from starting with parallel or opposed spins."]}, "run_times": {"relaxation_and_ground_state": ["The learned potential PET-MAD, first guess at the structure, which DFT may not use (14 atoms): 12 s on 4 vCPUs (AMD EPYC).", "r²SCAN single point, 11 runs (14 atoms): from 8 s (200 k-points, light settings) to 58 s (200 k-points, spin-polarised, light settings) on 4 vCPUs, summing to 4.4 min.", "r²SCAN relaxation (14 atoms, 225 k-points, 5 steps): 25 s on 4 vCPUs (Intel Xeon 6975P-C).", "r²SCAN single point with band energies (14 atoms, 324 k-points, bands at 146 k-points): 56 s on 4 vCPUs (Intel Xeon Platinum 8488C).", "r²SCAN single point with density of states (14 atoms, 112 k-points, 896-point k-mesh for the density of states): 30 s on 4 vCPUs (Intel Xeon Platinum 8488C).", "r²SCAN+SOC single point with density of states (14 atoms, 112 k-points, 896-point k-mesh for the density of states): 1.8 min on 4 vCPUs (Intel Xeon 6975P-C).", "Together these used 33 vCPU-minutes."]}}